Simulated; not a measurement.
{"formula": "Na2CdGe2Se6", "space_group": "Cc", "property": "the gap and the moments in a hybrid functional", "method": {"name": "a hybrid functional, starting from the crystal as relaxed in r²SCAN+rVV10", "program": "dft", "settings": {"hybrid": "PBE0"}, "run_in": "PBE0", "as_run": ["The DFT code calculated the crystal as relaxed in r²SCAN+rVV10, with no atom moved, in PBE0, which has 25% exact exchange at every range, with the rest of exchange and correlation from PBE."], "in_general": "Bands and any moments are made self-consistent in the hybrid from the ground state's magnetic order, with atoms held and without spin–orbit coupling. The less a crystal screens, the more exact exchange it needs. In our tests against 125 nonmagnetic solids' measured gaps, HSE06 was mostly nearer where PBE0 gave under 5 eV, which averaged 0.5 too wide. PBE0 was nearer above. Beyond 6.5 eV both fell short. The DFT code gives the levels and the moments, and our own scripts find the band edges among them."}, "notes": ["The DFT code calculated the crystal as relaxed in r²SCAN+rVV10, with no atom moved, in PBE0, which has 25% exact exchange at every range, with the rest of exchange and correlation from PBE."], "structure": {"cell": {"a": 7.542, "b": 13.22, "c": 12.11, "beta": 98.49}, "sites": [["Na", "4a", 0, 0.0042, 0], ["Na", "4a", 0.1095, 0.3009, 0.633], ["Cd", "4a", 0.1692, 0.2515, 0.2906], ["Ge", "4a", 0.0483, 0.3599, 0.0106], ["Ge", "4a", 0.3589, 0.0228, 0.7623], ["Se", "4a", 0.0892, 0.0581, 0.2732], ["Se", "4a", 0.1279, 0.4333, 0.8438], ["Se", "4a", 0.3158, 0.3449, 0.1322], ["Se", "4a", 0.3433, 0.1884, 0.8182], ["Se", "4a", 0.3755, 0.2865, 0.4835], ["Se", "4a", 0.3898, 0.0034, 0.0697]], "relaxed_in": "r²SCAN+rVV10", "starting_structure": "a measured one from the Crystallography Open Database"}, "values": {"band_gap_by_PBE0_in_eV": 3.11}, "notes_on_the_results": {"notes": ["Band gap (PBE0): 3.11 eV, direct, at Γ. r²SCAN+rVV10's own gap is 1.91 eV, and direct."]}, "run_times": {"this_calculation": ["PBE0 single point with band energies (22 atoms, 18 k-points, bands at 4 k-points): 63 s on 32 vCPUs (AMD EPYC)."]}}